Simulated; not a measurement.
{"formula": "K2GeSe3", "space_group": "P-1", "property": "electric field gradients and quadrupole couplings", "method": {"name": "r²SCAN+rVV10", "program": "dft", "known_error": "In our tests on 74 crystals, 83 quadrupole couplings of various elements lay typically 10% from the measured ones, and within 25% four times in five, though small ones can be far off."}, "notes": ["The gradients are for atoms at rest. Vzz is the tensor's principal value of largest size. A coupling is the size of eQVzz/h, for the isotope's tabulated quadrupole moment Q (Stone, IAEA, INDC(NDS)-0833, 2021). A site's number counts its element's sites in the structure's order.", "The remaining notes are on the crystal's structure and ground state.", "The gap in r²SCAN+rVV10 is typically 20 to 30% too narrow, by our tests."], "caution": "Some of these results are doubtful; see the notes after them.", "structure": {"cell": {"a": 6.811, "b": 7.371, "c": 8.497, "alpha": 74.47, "beta": 72.64, "gamma": 66.77}, "sites": [["K", "2i", 0.1004, 0.2023, 0.1176], ["K", "2i", 0.3563, 0.5368, 0.3146], ["Ge", "2i", 0.3594, 0.0596, 0.6872], ["Se", "2i", 0.1564, 0.3874, 0.716], ["Se", "2i", 0.2761, 0.9552, 0.4705], ["Se", "2i", 0.3708, 0.8132, 0.921]], "relaxed_in": "r²SCAN+rVV10", "starting_structure": "a calculated one from the Materials Project"}, "values": {"sites": {"K1": {"Vzz_1e21_V_per_m2": 1.02, "asymmetry": 0.59, "Vzz_axis": "at 57° to its shortest bond (to Se)", "isotope": "39K", "quadrupole_coupling_size_MHz": 1.48, "highest_NQR_line_MHz": 0.783}, "K2": {"Vzz_1e21_V_per_m2": -1.24, "asymmetry": 0.97, "Vzz_axis": "at 42° to its shortest bond (to Se)", "isotope": "39K", "quadrupole_coupling_size_MHz": 1.81, "highest_NQR_line_MHz": 1.04}, "Ge": {"Vzz_1e21_V_per_m2": -7.62, "asymmetry": 0.93, "isotope": "73Ge", "quadrupole_coupling_size_MHz": 36.1, "highest_NQR_line_MHz": 5.57}, "Se1": {"Vzz_1e21_V_per_m2": 39.3, "asymmetry": 0.13}, "Se2": {"Vzz_1e21_V_per_m2": -34.0, "asymmetry": 0.48}, "Se3": {"Vzz_1e21_V_per_m2": 40.2, "asymmetry": 0.07}}}, "ground_state": {"method": "r²SCAN+rVV10", "program": "dft", "energy_above_hull_meV_per_atom": 0, "magnetic_order": "none"}, "notes_on_the_results": {"notes": ["Where the asymmetry is near 1, Vzz's sign and axis say little."]}, "run_times": {"this_property": ["r²SCAN+rVV10 single point with electric field gradients (12 atoms, 120 k-points): 14 s on 16 vCPUs (AMD EPYC)."]}}